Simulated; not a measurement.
{"formula": "Cu2HgSnSe3S", "space_group": "Cm", "property": "surface energy and work function", "of": {"face": "(1 1 0)", "terminations": ["half a plane of Se, with Cu at 0.75 Å beneath it as cut", "half a plane of Se, with Hg at 0.57 Å beneath it as cut"]}, "method": {"name": "r²SCAN on a slab", "program": "dft", "known_error": "In our r²SCAN tests, work functions were 0.2 eV too low on average and up to 0.7 (37 faces of 16 crystals), and five elements' mean surface energies within 21% of measurement; compounds' are untested."}, "notes": ["The surface stress is rough: in our test on one face of a metal, it went from 0.8 to 1.9 N/m with the mesh and the thickness.", "The cut leaves half of one plane on each side, and a face that ends in a whole plane can have very different values.", "The cut breaks 5.4 Cu–Se (2.43 to 2.45 Å), 2.7 Hg–S (2.61 Å), 1.4 Hg–Se (2.67 Å) and 1.4 Sn–Se (2.58 Å) bonds per nm², for the two new faces together.", "The slab's two sides differ, so its energy and stress are their means, and any pair of numbers is in the order of the terminations.", "The slab is bare and stoichiometric. A learned potential (PET-OMat) chose its cut and starting positions, from which r²SCAN relaxed it, with its middle held. A reconstruction may have been missed, and no other thickness was tried.", "The values leave out spin–orbit coupling.", "The remaining notes are on the crystal's structure and ground state.", "r²SCAN puts Cu's and Ag's filled d levels too high, so such a compound's gap is typically 0.6 to 1.1 eV too narrow, and can close."], "caution": "Some of these results are doubtful; see the notes after them.", "structure": {"cell": {"a": 8.185, "b": 8.199, "c": 6.979, "beta": 125.59}, "sites": [["Cu", "4b", 0, 0.2354, 0], ["Hg", "2a", 0.4898, 0, 0.4815], ["Sn", "2a", 0.9987, 0, 0.4839], ["Se", "2a", 0.611, 0, 0.1987], ["Se", "4b", 0.1371, 0.2431, 0.7715], ["S", "2a", 0.0982, 0, 0.2107]], "relaxed_in": "r²SCAN", "starting_structure": "a calculated one from the Open Quantum Materials Database", "slab": {"atoms": 48, "thickness_A": 15.5, "surface_cell": {"a": 5.79, "b": 12.72, "gamma": 89.8}}}, "values": {"mean_surface_energy_J_per_m2": 0.48, "work_function_eV": [5.57, 5.0], "mean_tensile_surface_stress_averaged_over_directions_N_per_m": 0.2, "outer_atoms_move_out_from_slab_middle_A": [{"Se": -0.1}, {"Se": 0.1}]}, "ground_state": {"method": "r²SCAN", "program": "dft", "energy_above_hull_meV_per_atom": 11, "magnetic_order": "none"}, "notes_on_the_results": {"notes": ["Relaxing moves Cu atoms by up to 1.2 Å, so the values are of a face that has rearranged, and may no longer end as it was cut.", "Another cut of this face gives 0.37 J/m², as the mean of its two sides.", "Another cut of this face gives 0.48 J/m², as the mean of its two sides."]}, "run_times": {"this_property": ["The learned potential PET-OMat, first guess at the structure, which DFT may not use (8 atoms): 6 s on 4 vCPUs (AMD EPYC).", "The learned potential PET-OMat, screening and relaxations of candidate slabs, 3 runs (at most 112 atoms): from 41 s (1 face) to 4.0 min (13 faces) on 16 vCPUs (Intel Xeon), summing to 5.5 min.", "r²SCAN relaxation in a fixed cell, 6 runs (cell with vacuum): from 2.3 min (24 atoms, 49 k-points, 6 steps) to 4.7 min (48 atoms, 24 k-points, 6 steps) on 16 vCPUs (AMD EPYC), summing to 21 min.", "r²SCAN single point, 12 runs: from 42 s (8 atoms, 1,200 k-points) to 5.3 min (48 atoms, 50 k-points, cell with vacuum) on 16 vCPUs (AMD EPYC), summing to 29 min.", "r²SCAN single point with band energies, 3 runs (cell with vacuum): from 2.9 min (24 atoms, 100 k-points, bands at 38 k-points) to 4.7 min (48 atoms, 48 k-points, bands at 17 k-points) on 16 vCPUs (AMD EPYC), summing to 12 min.", "Together these used 18 vCPU-hours.", "These runs were for 6 cuts of its faces together."]}}